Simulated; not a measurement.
{"formula": "TlSmGeS4", "space_group": "P2_1/m", "property": "orbital make-up of the electronic states", "method": {"name": "r²SCAN+rVV10, with Löwdin's projections of the states", "program": "our DFT code", "known_error": "In our tests on 61 crystals, our DFT code and VASP agreed within 0.05 eV on a centre and 1 point on a share nine times in ten, but another choice of orbitals often changes a share by 10 to 60% of itself, and typically moves a centre by 0.1 eV, or by 0.3 for an early metal's d and 0.7 for a metal's p."}, "notes": ["Our DFT code projects the states on free atoms' orbitals, made orthogonal by Löwdin's method, and our own script averages over energy, so counts and shares are approximate.", "A shell's centre is the mean energy of the middle 80% of its filled states, over all its element's atoms, and its marks are the means around their 10% and 90% points. Its count includes its share of the bonds, so a formally empty shell has one too.", "Energies are from the valence-band top, and states are counted down to −17 eV. A shell may have gaps between its marks, so its centre is a mean and needn't be a level. Weight in a distant band can pull a mark far out, and the centre too.", "The shares of the highest filled and the lowest empty state are means over any states that are degenerate with them. Those within 0.3 eV can differ, since a flatter band nearby can outweigh that state.", "The rest of the states lies in shells that aren't named, such as most elements' outer s, or in no orbital, as between the atoms. Most metals' empty p shells aren't projected on, so their neighbours' counts and shares take in part of that weight.", "The d shell of Sm is wide enough to take in part of the neighbours' states, so its weight in the filled states can be too high.", "These states are calculated without spin–orbit coupling, which would split Tl 6p.", "The remaining notes are on the crystal's structure and ground state.", "Sm is calculated as trivalent, with its 4f electrons held in the core, so their moment and levels are left out. Its PAW file is pslibrary's, regenerated with an added f projector that was set by agreement with VASP.", "Sm's empty 4f level may really lie below the conduction band, and narrow the gap.", "The gap in r²SCAN+rVV10 is usually too narrow, unless a real 4f level lies inside it.", "The ground state's values with spin–orbit coupling are our DFT code's without it, plus the changes that VASP finds in r²SCAN, since our DFT code can't add it with our PAW files that hold 4f electrons in the core."], "structure": {"cell": {"a": 6.508, "b": 6.577, "c": 8.579, "beta": 107.93}, "sites": [["Tl", "2e", 0.2403, 0.25, 0.4346], ["Sm", "2e", 0.2677, 0.25, 0.9443], ["Ge", "2e", 0.7185, 0.25, 0.8162], ["S", "2e", 0.9205, 0.25, 0.0767], ["S", "2e", 0.916, 0.25, 0.6518], ["S", "4f", 0.5081, 0.0088, 0.2193]], "relaxed_in": "r²SCAN+rVV10", "starting_structure": "a calculated one from the Alexandria database"}, "values": {"filled_shells": {"Tl 6s": {"electrons_per_atom": 1.9, "centre_eV": -3.75, "lower_mark_eV": -5.3, "upper_mark_eV": -0.8}, "Tl 6p": {"electrons_per_atom": 0.8, "centre_eV": null, "lower_mark_eV": null, "upper_mark_eV": -1.1}, "Sm 5d": {"electrons_per_atom": 1.7, "centre_eV": null, "lower_mark_eV": null, "upper_mark_eV": -0.9}, "Ge 4s": {"electrons_per_atom": 1.1, "centre_eV": -9.95, "lower_mark_eV": -13.9, "upper_mark_eV": -6.3}, "Ge 4p": {"electrons_per_atom": 2.2, "centre_eV": null, "lower_mark_eV": null, "upper_mark_eV": -2.6}, "S 3p": {"electrons_per_atom": 4.6, "centre_eV": -1.98, "lower_mark_eV": -4.8, "upper_mark_eV": -0.6}}, "shares_within_0.3_eV_of_the_valence_band_top_percent": {"S 3p": 88, "Tl 6s": 7, "Sm 5d": 2, "Tl 6p": 1, "the rest": 2}, "shares_within_0.3_eV_of_the_conduction_band_bottom_percent": {"Sm 5d": 31, "Ge 4s": 23, "S 3p": 21, "Tl 6p": 16, "Ge 4p": 1, "the rest": 9}, "shares_of_the_highest_filled_state_percent": {"S 3p": 96, "Sm 5d": 1, "Tl 6p": 1, "the rest": 2}, "shares_of_the_lowest_empty_state_percent": {"Sm 5d": 35, "S 3p": 25, "Ge 4s": 22, "Tl 6p": 8, "Ge 4p": 1, "the rest": 8}}, "ground_state": {"method": "r²SCAN+rVV10", "program": "our DFT code", "energy_above_hull_meV_per_atom": 0, "magnetic_order_without_4f_moments": "none"}, "notes_on_the_results": {"notes": ["Part of Tl 6p lies far down, among the s bands, which pull its lower mark down to −12.7 eV, and can pull its centre too, which comes out at −4.32 eV, so neither is given as a value.", "Part of Sm 5d lies far down, among the s bands, which pull its lower mark down to −11.5 eV, and can pull its centre too, which comes out at −3.16 eV, so neither is given as a value.", "Part of Ge 4p lies far down, among the s bands, which pull its lower mark down to −12.1 eV, and can pull its centre too, which comes out at −6.27 eV, so neither is given as a value."]}, "run_times": {"this_property": ["Our DFT code, r²SCAN+rVV10 single point with density of states (14 atoms, 48 k-points, 567-point k-mesh for the density of states): 52 s on 16 vCPUs (Intel Xeon)."]}}